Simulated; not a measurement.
{"formula": "BaRhTaO6", "space_group": "P312", "property": "band gap", "method": {"name": "HSE06, without phonons or spin–orbit coupling", "program": "dft", "known_error": "In our one test on a magnet of a 4d or 5d metal HSE06's gap was about 2 eV wider than the measured one, and in 44 magnetic insulators of 3d metals it missed by 0.7 eV on average."}, "notes": ["Whether the gap is direct is judged in the zone of the magnetic cell, which is twice as large as the crystal's primitive cell and folds its bands.", "Spin–orbit coupling, which is left out, may change this gap.", "The remaining notes are on the crystal's structure and ground state.", "The magnetic orders were compared without spin–orbit coupling, which is strong on Rh, and can change which is lowest.", "r²SCAN can choose the wrong magnetic order, or give one to a crystal that really has none."], "caution": "Some of these results are doubtful; see the notes after them.", "values": {"band_gap_eV": 1.36, "gap_type": "indirect", "least_direct_gap_eV": 1.4, "band_gap_with_spin_orbit_eV": null}, "structure": {"cell": {"a": 5.274, "c": 5.751}, "sites": [["Ba", "1a", 0, 0, 0], ["Rh", "1d", "1/3", "2/3", 0.5], ["Ta", "1f", "2/3", "1/3", 0.5], ["O", "6l", 0.004, 0.3867, 0.3089]], "relaxed_in": "r²SCAN", "starting_structure": "a calculated one from the Alexandria database"}, "ground_state": {"method": "r²SCAN", "program": "dft", "energy_above_hull_meV_per_atom": 119, "band_gap_eV": 0.22, "band_gap_with_spin_orbit_eV": 0.21, "magnetic_order": "antiferromagnetic"}, "notes_on_the_results": {"notes": ["HSE06 can hold up moments and open a false gap in a compound of a 4d or 5d metal that is really a metal, as many ruthenates and molybdates are.", "HSE06 with spin–orbit coupling isn't set up here for magnets. The change that the coupling makes in r²SCAN would leave a gap of 1.35 eV, but what it does to this partly filled shell there needn't hold in HSE06.", "The remaining notes are on the crystal's structure and ground state.", "A distortion to a lower symmetry strains the crystal by up to 1.2% and shifts atoms by up to 0.02 Å, which is averaged out in the structure that is given."]}, "run_times": {"this_property": ["HSE06 single point with band energies (18 atoms, 30 k-points, bands at 9 k-points, spin-polarised): 87 s on 16 vCPUs (AMD EPYC)."]}}